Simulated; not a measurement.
{"formula": "Y2Ir4ZnGe3", "space_group": "P-4m2", "property": "optical response and colour of a metal", "method": {"name": "r²SCAN", "program": "dft", "known_error": "In our tests on 21 metals, its reflectance near 633 nm missed the measured one by 4 percentage points in the median, but by 19 to 28 in copper, TiN and AuAl₂, and in an earlier test by 38 in VN."}, "notes": ["The spectrum is that of independent particles, without local fields or spin–orbit coupling. The free electrons' damping isn't calculated, but taken as 0.1 eV. The transitions between bands are smeared by 0.1 eV, and their lifetimes, which would smooth peaks and dips, are left out.", "A reflectance is a flat surface's at normal incidence, and the colour is that of its mirror reflection in daylight. They and ε are means over polarisations. The film is free-standing and has that mean ε, and the sunlight is AM1.5G. The sphere is far smaller than the wavelength, and a value for a range is a mean over photon energy.", "The lowest plasmon is taken as the first energy at which ε₁ rises through zero with an ε₂ under 2, or under 5 if that zero is sharp. The strongest peak of energy loss can lie far higher. Over 8 eV ε₁ often grazes zero, so the plasmon can be many eV wide, and another zero could have counted. Its energy hasn't been tested against measurement."], "structure": {"cell": {"a": 4.143, "c": 10.28}, "sites": [["Y", "2g", 0, 0.5, 0.2494], ["Ir", "1a", 0, 0, 0], ["Ir", "1b", 0.5, 0.5, 0], ["Ir", "2g", 0, 0.5, 0.6356], ["Zn", "1c", 0.5, 0.5, 0.5], ["Ge", "1d", 0, 0, 0.5], ["Ge", "2g", 0, 0.5, 0.8689]], "relaxed_in": "r²SCAN", "starting_structure": "a calculated one from the Alexandria database"}, "values": {"unscreened_plasma_energy_of_free_electrons_eV": 3.95, "least_unscreened_plasma_energy_over_polarisations_eV": 3.27, "polarisation_of_plasmon_and_onset": "across c", "lowest_plasmon_eV": 18.79, "interband_onset_eV": null, "reflectance_percent": {"450 nm": 50, "550 nm": 53, "633 nm": 52, "650 nm": 53}, "permittivity_at_633_nm": {"ε1": 2.5, "ε2": 20}, "interband_ε2": {"0.5 eV": 48, "0.75 eV": 32, "1 eV": 30, "1.25 eV": 17, "1.5 eV": 22, "2 eV": 19, "3 eV": 12, "5 eV": 7.7}, "colour_CIELAB": {"L*": 77, "a*": -2, "b*": 2, "C*": 3}, "sunlight_absorbed_by_an_opaque_piece_percent": 45, "daylight_through_a_10_nm_film_percent": 23, "width_of_hyperbolic_range_eV": 0.0, "absorption_of_a_small_sphere_in_water_um2_per_um3": {"400 to 700 nm": 16, "700 to 1350 nm": 5.7}, "mean_interband_ε2_from_800_to_2500_nm": 27}, "ground_state": {"method": "r²SCAN", "program": "dft", "energy_above_hull_meV_per_atom": 47, "magnetic_order": "none"}, "notes_on_the_results": {"notes": ["The free electrons' plasma energy is 3.95 eV (4.3 across c and 3.3 along c). The plasmon is given for light polarised across c, where the crystal conducts best. That polarisation's ε₁ first rises through zero at 1.13 eV, but with an ε₂ of 15 that is too damped to count as a plasmon. The lowest zero that is sharp, or has little loss, is the plasmon at 18.79 eV.", "Up to 8 eV, the mean ε₂ of the transitions between bands has a local peak of 23 at 1.6 eV. For light polarised across c, the ε₂ of the transitions between bands is already over 1 at 0.3 eV, the lowest energy that is looked at, so no onset is given. A clear window, in which it stays under 1 just above the plasmon, is looked for only where the plasmon lies under 5 eV.", "At 633 nm, by axis, ε is 4.8 + 22i across c and −2.0 + 15i along c.", "The absorption of a small sphere of it in water has no strong, clear peak between 0.5 and 5 eV, but rises to 50 μm² per μm³ by 5 eV. The sphere's plasmon needs ε₁ near −3.5 and a small ε₂.", "From 6.27 eV to 7.71 eV, ε₁ is negative for one polarisation and positive for another, and that is the widest of several such stretches. But to count as hyperbolic it has to be larger in size than ε₂ in both, and no such range is 0.05 eV wide. Within that stretch it comes nearest at 6.40 eV, where ε is 1.0 + 7.3i across c and −0.49 + 7.2i along c."]}, "run_times": {"this_property": ["r²SCAN single point with independent-particle optics (10 atoms, 384 k-points, 192-point k-mesh for the optics, 159 bands, k·p interpolation between the k-points): 1.9 min on 4 vCPUs (AMD EPYC)."]}}